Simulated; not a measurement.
{"formula": "Ag2CuPSe4", "space_group": "I-4", "property": "effective masses", "method": {"name": "r²SCAN without spin–orbit coupling or phonons, as the bare bands' conductivity masses, averaged over each edge's carriers at 300 K", "program": "The DFT code and BoltzTraP2 26.3.1"}, "notes": ["A carrier's mass is the harmonic mean over directions.", "The distance to the next band is the least at one k-point, among the states within 0.1 eV of the edge.", "The remaining notes are on the crystal's structure and ground state.", "r²SCAN puts Cu's and Ag's filled d levels too high, so such a compound's gap is typically 0.6 to 1.1 eV too narrow, and can close."], "caution": "Some of these results are doubtful; see the notes after them.", "structure": {"cell": {"a": 5.94, "c": 10.573}, "sites": [["Ag", "2a", 0, 0, 0], ["Ag", "2c", 0, 0.5, 0.25], ["Cu", "2b", 0, 0, 0.5], ["P", "2d", 0, 0.5, 0.75], ["Se", "8g", 0.202, 0.2647, 0.6273]], "relaxed_in": "r²SCAN", "starting_structure": "a calculated one from the Alexandria database"}, "values": {"electron_mass_mₑ": 0.12, "electron_masses_by_direction_mₑ": {"in the ab plane": 0.12, "along c": 0.11}, "electron_density_of_states_mass_mₑ": 0.11, "effective_density_of_conduction_states_at_300_K_per_cm3": 8.8e+17, "conduction_bottom_at": "Γ", "distance_to_the_next_conduction_band_eV": 1.24, "hole_mass_mₑ": 0.85, "hole_masses_by_direction_mₑ": {"in the ab plane": 0.83, "along c": 0.91}, "hole_density_of_states_mass_mₑ": 4.0, "effective_density_of_valence_states_at_300_K_per_cm3": 2e+20, "valence_top_at": "Γ", "distance_to_the_next_valence_band_eV": 0.0}, "ground_state": {"method": "r²SCAN", "program": "dft", "energy_above_hull_meV_per_atom": 10, "magnetic_order": "none"}, "notes_on_the_results": {"notes": ["The gap of these bands, 0.63 eV, is well under HSE06's with spin–orbit coupling, 1.23, so a light band's mass is probably too light."], "on_the_method": {"known_error": "These bands' gap is far from HSE06's, which our tests don't cover, and a light band's mass can then be off by a factor of two or more."}}, "run_times": {"this_property": ["r²SCAN single point with band energies, 2 runs (8 atoms, 128 k-points): 25 s (bands at 1 k-point) and 40 s (bands at 48 k-points) on 4 vCPUs (Intel Xeon).", "r²SCAN single point with band energies, 5 runs (8 atoms, 128 k-points): from 12 s (bands at 262 k-points) to 43 s (bands at 320 k-points) on 16 vCPUs, summing to 1.9 min.", "BoltzTraP2, band interpolation and Boltzmann transport (8 atoms, 4 bands, 832 irreducible k-points): 33 s on 4 vCPUs (AMD EPYC).", "Together these used 37 vCPU-minutes."]}}